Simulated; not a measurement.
{"formula": "Rb2MoO2F4", "space_group": "Ama2", "property": "electric field gradients and quadrupole couplings", "method": {"name": "r²SCAN", "program": "dft", "known_error": "In our tests on 74 crystals, 83 quadrupole couplings of various elements lay typically 10% from the measured ones, and within 25% four times in five, though small ones can be far off."}, "notes": ["The gradients are for atoms at rest. Vzz is the tensor's principal value of largest size. A coupling is the size of eQVzz/h, for the isotope's tabulated quadrupole moment Q (Stone, IAEA, INDC(NDS)-0833, 2021). A site's number counts its element's sites in the structure's order.", "The remaining notes are on the crystal's structure and ground state.", "In a wide-gap oxide of Ti, V, Nb, Ta, Mo or W, the gap in r²SCAN is typically 0 to 15% below the measured edge of absorption, by our tests."], "structure": {"cell": {"a": 7.06, "b": 14.106, "c": 6.044}, "sites": [["Rb", "4b", 0.25, 0.0475, 0], ["Rb", "4b", 0.25, 0.2282, 0.4877], ["Mo", "4b", 0.25, 0.385, 0.0106], ["O", "8c", 0.0619, 0.3839, 0.1918], ["F", "4b", 0.25, 0.018, 0.458], ["F", "4b", 0.25, 0.2475, 0.974], ["F", "8c", 0.0694, 0.378, 0.7449]], "relaxed_in": "r²SCAN", "starting_structure": "a calculated one from the Materials Project"}, "values": {"sites": {"Rb1": {"Vzz_1e21_V_per_m2": -2.2, "asymmetry": 0.27, "Vzz_axis": "at 24° to its shortest bond (to F)", "isotope": "87Rb", "quadrupole_coupling_size_MHz": 7.1, "highest_NQR_line_MHz": 3.59}, "Rb2": {"Vzz_1e21_V_per_m2": -2.1, "asymmetry": 0.33, "Vzz_axis": "at 29° to its shortest bond (to F)", "isotope": "87Rb", "quadrupole_coupling_size_MHz": 6.78, "highest_NQR_line_MHz": 3.45}, "Mo": {"Vzz_1e21_V_per_m2": 12.3, "asymmetry": 0.43, "isotope": "95Mo", "quadrupole_coupling_size_MHz": 6.55, "highest_NQR_line_MHz": 1.9}, "O": {"Vzz_1e21_V_per_m2": 5.77, "asymmetry": 0.28, "isotope": "17O", "quadrupole_coupling_size_MHz": 3.57, "highest_NQR_line_MHz": 1.06}, "F1": {"Vzz_1e21_V_per_m2": 8.37, "asymmetry": 0.32}, "F2": {"Vzz_1e21_V_per_m2": 8.59, "asymmetry": 0.13}, "F3": {"Vzz_1e21_V_per_m2": 5.63, "asymmetry": 0.57}}}, "ground_state": {"method": "r²SCAN", "program": "dft", "energy_above_hull_meV_per_atom": 0, "magnetic_order": "none"}, "run_times": {"this_property": ["r²SCAN single point with electric field gradients (18 atoms, 144 k-points): 51 s on 4 vCPUs (Intel Xeon)."]}}